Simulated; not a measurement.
{"material": "monolayer MoSSe (Se side down) on Al(111)", "family": "contacts to monolayer semiconductors", "design": {"channel": "Se-down-MoSSe", "contact": "Al", "face": null}, "system": "monolayer MoSSe (Se side down) on Al(111)", "channel": "MoSSe (Se side down)", "contact": "Al", "contact_structure": "fcc", "contact_face": "(111)", "method": "One unstrained sheet on a slab of the contact, relaxed in r²SCAN+rVV10 by our DFT code, with 0.1 eV of Gaussian smearing, from a structure that the learned potential PET-MAD had chosen and relaxed. The free sheet's HSE06 band edges, with spin–orbit shifts from r²SCAN in VASP, are placed by the electrostatic potential at the sheet's innermost atoms. The values are the cells' weighted mean.", "check_against_measurements": {"summary": "Against published spectra of 18 monolayers on clean conductors (such as those of Bruix et al.), hole barriers were 0.20 eV off (root mean square, and 0.64 at worst), and the change from one channel to another 0.13 eV off, while three monolayer transistors' electron barriers (Xing et al. and Liu et al.) were 0.16 to 0.63 eV under the calculated ones. The change from one contact to another is much less sure: in those spectra it was 0.23 eV off, no better than predicting no change (0.20), and in devices, mostly of thicker flakes that were calculated as one sheet, it was 0.34 eV off against 0.42, a gain that rests on one laboratory's series, with only 5 of 14 large calculated changes measured at half their size or more. One more measured contact gave no result, as its relaxation didn't settle. A later comparison, with one spectrum each of MoSSe, WSSe, PtTe₂, phosphorene, arsenene and PbI₂ (such as that of Sakano et al.), was worse: their hole barriers were 0.38 eV off (0.73 for phosphorene), and a change of channel 0.41 eV, against 0.73 for predicting none. Beyond those, only the dichalcogenides of Mo and W, PtSe₂, InSe and GaSe were compared. The other properties, the metallic compounds and most of the other contacts weren't.", "properties": {"electron barrier": {"bar": "missed, with an error of 0.23 eV in a change of contact in spectra, against 0.20 for predicting no change, though it met the bar in devices and, over all the spectra, for a change of channel", "least_change_taken_as_resolved": "0.45 eV"}, "hole barrier": {"bar": "missed, with an error of 0.23 eV in a change of contact in spectra, against 0.20 for predicting no change, though it met the bar in devices and, over all the spectra, for a change of channel", "least_change_taken_as_resolved": "0.45 eV"}}, "failed": {"a barrier's change between two contacts, against spectra": "an error in a change of 0.23 eV, against a bar of 0.40 and 0.20 for predicting no change, though it beat that against devices"}}, "limits": "This is an ideal, clean and static contact to an undoped sheet, unlike a metal that is evaporated straight onto one. The free sheet's edges are moved rigidly, which leaves out the contact's screening of the gap and the mixing of their states. Barriers read from transistors can be far lower. Only pure Fe, Co and Ni have spin, and no charge density wave is looked for, though a contact's free top layer can relax into one. The sheet can shift one thin slab's work function by up to about 0.3 eV.", "notes": ["its edges are moved with the potential at its middle, so once carriers enter a band that lies on one side, the barriers can be off by about 0.3 eV"], "definitions": "The electron barrier is the sheet's conduction edge less the Fermi level, and the hole barrier the Fermi level less its valence edge. The spacing is between the two facing planes of atoms. The work of separation parts the two without letting either relax.", "free_sheet": {"structure": "Janus 2H", "lattice_A": [3.237, 3.237], "ionisation_energy_eV": 5.588, "electron_affinity_eV": 3.641}, "values": {"electron_barrier_eV": 0.695, "hole_barrier_eV": 1.252, "work_function_of_slab_underside_eV": 4.175, "vacuum_level_change_on_adding_sheet_eV": 0.9, "rigid_work_of_separation_J_per_m2": 0.396, "spacing_between_outer_planes_A": 3.331}, "cells": [{"contact_thickness": "4 planes", "contact_strains": [-0.0062, -0.0062], "area_A2": 27.22, "weight": 0.5, "values": {"electron_barrier_eV": 0.604, "hole_barrier_eV": 1.343, "work_function_of_slab_underside_eV": 4.133, "vacuum_level_change_on_adding_sheet_eV": 0.847, "rigid_work_of_separation_J_per_m2": 0.379, "spacing_between_outer_planes_A": 3.348}, "largest_force_eV_per_A": 0.011, "structure_from_learned_potential": {"cell_A": [[0.0, 5.606, 0.0], [-4.855, -2.803, 0.0], [0.0, 0.0, 27.39]], "symbols": ["Mo", "S", "Se", "Mo", "S", "Se", "Mo", "S", "Se", "Al", "Al", "Al", "Al", "Al", "Al", "Al", "Al", "Al", "Al", "Al", "Al", "Al", "Al", "Al", "Al"], "positions_A": [[-3.31, 0.172, 18.855], [-3.314, 2.041, 20.39], [-3.305, 2.034, 17.169], [-0.074, 0.171, 18.852], [-0.075, 2.038, 20.39], [-0.071, 2.05, 17.168], [-1.693, 2.975, 18.854], [-1.692, 4.844, 20.39], [-1.698, 4.839, 17.169], [-0.002, 2.806, 14.033], [-2.426, 1.402, 13.986], [-0.0, 0.001, 13.937], [-2.432, -1.398, 14.004], [-4.046, 1.402, 11.65], [-1.618, 2.803, 11.65], [-4.046, -1.402, 11.65], [-1.618, 0.0, 11.65], [-3.237, 2.803, 9.334], [-0.809, 4.204, 9.334], [-3.237, 0.0, 9.334], [-0.809, 1.402, 9.334], [-2.428, -1.402, 7.0], [0.0, 0.0, 7.0], [-2.428, 1.402, 7.0], [0.0, 2.803, 7.0]]}, "structure_after_dft": {"cell_A": [[0.0, 5.606, 0.0], [-4.855, -2.803, 0.0], [0.0, 0.0, 27.39]], "symbols": ["Mo", "S", "Se", "Mo", "S", "Se", "Mo", "S", "Se", "Al", "Al", "Al", "Al", "Al", "Al", "Al", "Al", "Al", "Al", "Al", "Al", "Al", "Al", "Al", "Al"], "positions_A": [[-3.311, 0.175, 18.983], [-3.312, 2.045, 20.503], [-3.308, 2.04, 17.284], [-0.075, 0.175, 18.978], [-0.075, 2.042, 20.502], [-0.073, 2.05, 17.284], [-1.693, 2.979, 18.981], [-1.691, 4.847, 20.503], [-1.698, 4.845, 17.284], [-0.001, 2.799, 13.958], [-2.429, 1.402, 13.936], [0.0, -0.001, 13.905], [-2.425, -1.402, 13.943], [-4.046, 1.402, 11.583], [-1.618, 2.803, 11.583], [-4.046, -1.402, 11.583], [-1.618, 0.0, 11.583], [-3.237, 2.803, 9.27], [-0.809, 4.204, 9.27], [-3.237, 0.0, 9.27], [-0.809, 1.402, 9.27], [-2.428, -1.402, 6.917], [0.0, 0.0, 6.917], [-2.428, 1.402, 6.917], [0.0, 2.803, 6.917]]}}, {"contact_thickness": "5 planes", "contact_strains": [-0.0062, -0.0062], "area_A2": 27.22, "weight": 0.5, "values": {"electron_barrier_eV": 0.785, "hole_barrier_eV": 1.162, "work_function_of_slab_underside_eV": 4.217, "vacuum_level_change_on_adding_sheet_eV": 0.952, "rigid_work_of_separation_J_per_m2": 0.413, "spacing_between_outer_planes_A": 3.314}, "largest_force_eV_per_A": 0.008, "structure_from_learned_potential": {"cell_A": [[0.0, 5.606, 0.0], [-4.855, -2.803, 0.0], [0.0, 0.0, 29.715]], "symbols": ["Mo", "S", "Se", "Mo", "S", "Se", "Mo", "S", "Se", "Al", "Al", "Al", "Al", "Al", "Al", "Al", "Al", "Al", "Al", "Al", "Al", "Al", "Al", "Al", "Al", "Al", "Al", "Al", "Al"], "positions_A": [[-3.308, 0.171, 21.179], [-3.312, 2.04, 22.714], [-3.303, 2.033, 19.494], [-0.072, 0.169, 21.177], [-0.073, 2.037, 22.714], [-0.069, 2.048, 19.492], [-1.691, 2.973, 21.178], [-1.69, 4.842, 22.715], [-1.696, 4.838, 19.493], [-0.003, 2.805, 16.349], [-2.428, 1.4, 16.298], [-0.002, 0.0, 16.25], [-2.433, -1.399, 16.316], [-4.046, 1.402, 13.968], [-1.618, 2.803, 13.968], [-4.046, -1.402, 13.968], [-1.618, 0.0, 13.968], [-3.237, 2.803, 11.651], [-0.809, 4.204, 11.651], [-3.237, 0.0, 11.651], [-0.809, 1.402, 11.651], [-2.428, -1.402, 9.333], [0.0, 0.0, 9.333], [-2.428, 1.402, 9.333], [0.0, 2.803, 9.333], [-1.618, 0.0, 7.0], [-4.046, -1.402, 7.0], [-1.618, 2.803, 7.0], [-4.046, 1.402, 7.0]]}, "structure_after_dft": {"cell_A": [[0.0, 5.606, 0.0], [-4.855, -2.803, 0.0], [0.0, 0.0, 29.715]], "symbols": ["Mo", "S", "Se", "Mo", "S", "Se", "Mo", "S", "Se", "Al", "Al", "Al", "Al", "Al", "Al", "Al", "Al", "Al", "Al", "Al", "Al", "Al", "Al", "Al", "Al", "Al", "Al", "Al", "Al"], "positions_A": [[-3.31, 0.175, 21.318], [-3.311, 2.045, 22.838], [-3.306, 2.039, 19.618], [-0.074, 0.175, 21.313], [-0.074, 2.042, 22.838], [-0.072, 2.05, 19.618], [-1.692, 2.978, 21.316], [-1.69, 4.847, 22.838], [-1.697, 4.844, 19.618], [0.001, 2.797, 16.329], [-2.43, 1.403, 16.303], [0.0, -0.001, 16.271], [-2.423, -1.398, 16.312], [-4.046, 1.402, 13.934], [-1.618, 2.803, 13.934], [-4.046, -1.402, 13.934], [-1.618, 0.0, 13.934], [-3.237, 2.803, 11.597], [-0.809, 4.204, 11.597], [-3.237, 0.0, 11.597], [-0.809, 1.402, 11.597], [-2.428, -1.402, 9.258], [0.0, 0.0, 9.258], [-2.428, 1.402, 9.258], [0.0, 2.803, 9.258], [-1.618, 0.0, 6.89], [-4.046, -1.402, 6.89], [-1.618, 2.803, 6.89], [-4.046, 1.402, 6.89]]}}], "notes_on_the_results": {"notes": ["the sheet is polar, so its ionisation energy and affinity are those of the side that faces the contact; on the free sheet's far side the vacuum level differs from that side's by +0.74 eV, in r²SCAN"]}, "run_times": ["starting structure from the learned potential PET-MAD, 2 runs (25 to 29 atoms): 20 to 23 s each on 16 vCPUs (AMD EPYC).", "r²SCAN+rVV10 relaxation in our DFT code, 2 runs (25 to 29 atoms): 63 to 72 s each on 16 vCPUs (AMD EPYC).", "r²SCAN+rVV10 single point in our DFT code, 2 runs (25 to 29 atoms): 47 to 75 s each on 16 vCPUs (AMD EPYC, Intel Xeon).", "r²SCAN+rVV10 single points on the whole and its two parts in our DFT code, 2 runs (25 to 29 atoms): 41 to 44 s each on 16 vCPUs (AMD EPYC)."]}